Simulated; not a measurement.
{"formula": "Mg2PtGe", "space_group": "P2_1/m", "property": "optical response and colour of a metal", "method": {"name": "r²SCAN", "program": "dft", "known_error": "In our tests on 21 metals, its reflectance near 633 nm missed the measured one by 4 percentage points in the median, but by 19 to 28 in copper, TiN and AuAl₂, and in an earlier test by 38 in VN."}, "notes": ["The spectrum is that of independent particles, without local fields or spin–orbit coupling. The free electrons' damping isn't calculated, but taken as 0.1 eV. The transitions between bands are smeared by 0.1 eV, and their lifetimes, which would smooth peaks and dips, are left out.", "A reflectance is a flat surface's at normal incidence, and the colour is that of its mirror reflection in daylight. They and ε are means over polarisations. The film is free-standing and has that mean ε, and the sunlight is AM1.5G. The sphere is far smaller than the wavelength, and a value for a range is a mean over photon energy. The dip is the lowest clear local minimum from 390 to 750 nm, and its place is only rough.", "The lowest plasmon is taken as the first energy at which ε₁ rises through zero with an ε₂ under 2, or under 5 if that zero is sharp. The strongest peak of energy loss can lie far higher. Over 8 eV ε₁ often grazes zero, so the plasmon can be many eV wide, and another zero could have counted. Its energy hasn't been tested against measurement."], "caution": "The crystal's structure or ground state is in some doubt; see the notes after the results.", "structure": {"cell": {"a": 5.356, "b": 4.267, "c": 6.638, "beta": 109.19}, "sites": [["Mg", "2e", 0.1351, 0.25, 0.423], ["Mg", "2e", 0.2461, 0.25, 0.9171], ["Pt", "2e", 0.605, 0.25, 0.3237], ["Ge", "2e", 0.6743, 0.25, 0.7506]], "relaxed_in": "r²SCAN", "starting_structure": "a calculated one from the Alexandria database"}, "values": {"unscreened_plasma_energy_of_free_electrons_eV": 5.44, "least_unscreened_plasma_energy_over_polarisations_eV": 4.4, "polarisation_of_plasmon_and_onset": "in the direction in which the crystal conducts best", "lowest_plasmon_eV": 16.0, "interband_onset_eV": null, "reflectance_percent": {"450 nm": 47, "550 nm": 43, "633 nm": 52, "650 nm": 53}, "permittivity_at_633_nm": {"ε1": -2.6, "ε2": 11}, "dip_in_reflectance": {"wavelength_nm": 520, "reflectance_percent": 41}, "interband_ε2": {"0.5 eV": 59, "0.75 eV": 35, "1 eV": 23, "1.25 eV": 17, "1.5 eV": 13, "2 eV": 11, "3 eV": 14, "5 eV": 6.2}, "plasmonic_quality_−ε1/ε2_at_633_nm": 0.24, "colour_CIELAB": {"L*": 73, "a*": 8, "b*": -2, "C*": 9}, "sunlight_absorbed_by_an_opaque_piece_percent": 40, "daylight_through_a_10_nm_film_percent": 39, "width_of_hyperbolic_range_eV": 0.0, "absorption_of_a_small_sphere_in_water_um2_per_um3": {"400 to 700 nm": 18, "700 to 1350 nm": 6.7}, "mean_interband_ε2_from_800_to_2500_nm": 27}, "ground_state": {"method": "r²SCAN", "program": "dft", "energy_above_hull_meV_per_atom": 57, "magnetic_order": "none"}, "notes_on_the_results": {"notes": ["The free electrons' plasma energy is 5.44 eV (6.7 along b, 5.0 along c and 4.4 perpendicular to the bc plane). The plasmon is given for light polarised in the direction in which the crystal conducts best. With the transitions between bands, the lowest plasmon lies at 16.00 eV, where that polarisation's ε₁ rises through zero and ε₂, with the free electrons' part, is 0.61.", "Up to 8 eV, the mean ε₂ of the transitions between bands has a local peak of 14 at 2.8 eV. For light polarised in the direction in which the crystal conducts best, the ε₂ of the transitions between bands is already over 1 at 0.3 eV, the lowest energy that is looked at, so no onset is given. A clear window, in which it stays under 1 just above the plasmon, is looked for only where the plasmon lies under 5 eV.", "At 633 nm, by axis, ε is −8.1 + 9.2i along b, −2.8 + 13i nearly perpendicular to the ab plane and 3.0 + 12i at 5° from a. Depending on the polarisation, the reflectance runs from 41 to 64%, a contrast of 23 points.", "Between 0.5 and 5 eV, a small sphere of it in water absorbs with its most prominent peak at 2.22 eV, where its cross-section for each volume is 21 μm² per μm³ and ε is −3.4 + 8.5i for the polarisation that absorbs most. By 5 eV that cross-section has risen further, to 87. The sphere's plasmon needs ε₁ near −3.5 and a small ε₂.", "From 1.64 eV to 3.89 eV, ε₁ is negative for one polarisation and positive for another. But to count as hyperbolic it has to be larger in size than ε₂ in both, and no such range is 0.05 eV wide. Within that stretch it comes nearest at 2.20 eV, where ε is −3.8 + 8.4i along b and 4.7 + 11i perpendicular to the bc plane.", "The remaining notes are on the crystal's structure and ground state.", "Another structure of this formula, one built by analogy with a form of Mg₂PtSi, in space group P6_3/mmc, lies 46 meV per atom below the crystal."]}, "run_times": {"this_property": ["r²SCAN single point with independent-particle optics (8 atoms, 420 k-points, 210-point k-mesh for the optics, 107 bands, k·p interpolation between the k-points): 80 s on 4 vCPUs (AMD EPYC)."]}}